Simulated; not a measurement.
{"fragment": "SiH3SiHSiH3", "formula": "Si3H7", "covered_by": "PF3*, 5 in the cell, or 3.7 a nm²", "face": "Mo₃Si(110)", "about": "Part of a network of reactions for the thermal atomic layer deposition of Mo3Si on itself. The slab was cut from the crystal at rev-vdW-DF2's lattice (a = 4.891 Å), and is 6.7 Å thick, with its lowest 44% of atoms held and Si outermost. In rev-vdW-DF2 it had the lowest surface energy of 15 endings of 5 low-index faces that aren't polar, each in its smallest cell, at chemical potentials midway between those of the film's equilibria with its two neighbouring solids. In rev-vdW-DF2's tests of this slab with Cl, CO and an adatom, a finer k-mesh than the energies' moved an energy of adsorption by up to 0.008 eV (0.5%), a wider cell (where the site was the same) by 0.005 eV (0.3%), and more held layers by 0.05 eV (3.1%), where the percentages are of those energies' mean size.", "method": "Plane-wave PAW DFT in our DFT code. rev-vdW-DF2 made the structures and vibrations, from starts that learned potentials proposed, and r²SCAN+rVV10, optB88-vdW and RPBE are single points on those structures. optB88-vdW is close kin to rev-vdW-DF2, so their agreement shows little. RPBE has no dispersion, so it binds large fragments too weakly, to the slab and to each other. A star marks what is adsorbed. Energies are electronic, with no zero-point energy unless they say so. PET-MAD ran with D3 dispersion. The slab is Mo48Si24, with its lowest 32 atoms held, in a cell of 1.35 nm² by 25 Å, with a dipole correction. Its k-mesh is 2×2 shifted for structures and 3×3 shifted for energies, which are extrapolated from a Gaussian smearing of 0.2 eV. Each energy had a search for lower electronic states. rev-vdW-DF2's also tested for a magnet, and the other methods have spin only where it found one. In a bond or a structure the slab's atoms are marked (s) and the layer's (l), and z is from the slab's highest atom under the layer alone. Atoms count as bonded within 1.22 times the sum of their covalent radii plus 0.1 Å, and hollows of different stacking aren't told apart. Wavenumbers are with the slab held still, so by the reduced mass the stretch of a bond to one of its atoms is too low, by up to about half where that atom is much the lighter. The layer is held still too, so the stretch of a heavy atom's bond to one of its light atoms can be several times too low. The layer's copies are spectators, and whatever the equation names is added to them. Every structure has that same count, which stay whole on the slab but are arranged anew, and its energy is taken against the layer alone, as its own search arranged it, which needn't be the lowest way. What is added can squeeze the spectators into the rest of a small cell, which can cost more than on a wide face at this coverage. Only a metal atom that is added, bare or in a complex, may bond to spectators, and not if one of its ligands is their like. Any other bond to one counts as another species, and so as another step. Whether such a layer would form, or last at a process's temperature, isn't tested here.", "the_layer_alone_in_rev-vdW-DF2": {"copies_by_their_bonds": {"P to 1 Mo": 5}}, "known_errors": ["Against 9 binding energies of H, O and small molecules on Ru, Rh and Ir, derived from measurements, the mean absolute error was 0.33 eV (29% of the mean size) in rev-vdW-DF2, 0.49 (43%) in r²SCAN+rVV10, 0.33 (29%) in optB88-vdW and 0.29 (25%) in RPBE. In rev-vdW-DF2, all of them were too strong. RPBE's error is mostly that of NH₃ and two alkanes, which it binds too weakly or not at all. In rev-vdW-DF2, 7 differences between them of over 0.2 eV (0.61 on average) were 25% off, and 100% had the right sign. So rev-vdW-DF2 missed our pass mark (0.2 eV and 25%, with differences under 50% off and 85% right in sign). Trends between faces are barely tested. No measured case had a halogen, a precursor or a large ligand, or was on Mo or a compound.", "That check is of clean faces. Among spectators only two values were checked, water's binding among O on Ru and CO's barrier to burning among O on Rh (with 0.44 of a layer, against the measured 0.5), and the mean absolute error was 0.18 eV (20% of the mean size) in rev-vdW-DF2, 0.33 (37%) in r²SCAN+rVV10, 0.18 (21%) in optB88-vdW and 0.27 (30%) in RPBE. These are too few for a pass.", "A lower arrangement may exist. A fragment that is no step's reactant has seldom had such a start.", "Of 161 random states and tops on covered faces, a search twice as long from another seed found one lower by over 0.1 eV for 29 (18%), by 1.12 eV at most, and only a higher one for 25. It found one for 1 of the 2 that had none.", "In 14 random cases with no spin in the narrower cells, VASP's r²SCAN+rVV10 gave the saddles' heights over their two ends within 0.008 eV of this program's on average (1.0% of their mean size), and 0.04 eV at worst."], "search": "The learned potential PET-MAD relaxed 64 starts, and then 32 changes to the lowest. Some were set aside, as a spectator rose out of contact with the slab (20 starts); a spectator broke up (6 starts); it broke up (4 starts). Another learned potential relaxed the lowest again. DFT relaxed 5 of the proposed structures.", "reaction": "3 SiH4(g) → SiH3SiHSiH3* + 2.5 H2(g)", "its_energy_eV": {"covered": {"rev-vdW-DF2": -1.19, "r²SCAN+rVV10": -1.23, "optB88-vdW": -1.14, "RPBE": 0.46, "range": "1.69 eV, 168% of their mean size (0.09 eV without RPBE)", "signs": "differ, but only by RPBE's"}, "clean": {"rev-vdW-DF2": -2.1, "r²SCAN+rVV10": -2.21, "optB88-vdW": -1.83, "RPBE": -1.09}}, "rise_from_the_clean_face_eV": {"rev-vdW-DF2": 0.91, "r²SCAN+rVV10": 0.98, "optB88-vdW": 0.69, "RPBE": 1.54, "range": "0.85 eV, 83% of their mean size (0.29 eV without RPBE)", "signs": "agree"}, "in_rev-vdW-DF2": {"bonded": "Si to 1 Mo and 1 Si; H to 1 Mo (×2); Si to 1 Mo", "bonded_on_the_clean_face": "Si to 2 Mo and 2 Si; H to 1 Mo (×2); Si to 2 Mo and 1 Si", "bonds_to_the_slab_Å": {"Si5–Si(s)": [2.33], "Si5–Mo(s)": [2.76], "H6–Mo(s)": [1.9], "Si7–Mo(s)": [2.93], "H8–Mo(s)": [1.88]}, "own_bonds_Å": {"Si1–H2": 1.49, "Si1–H3": 1.49, "Si1–H4": 1.49, "Si1–Si5": 2.35, "Si5–H6": 1.62, "Si5–Si7": 2.33, "Si7–H8": 1.61, "Si7–H9": 1.5, "Si7–H10": 1.49}, "bader_charge_e": 0.02, "bader_charges_e": {"Si1": 2.1, "Si5": 0.39, "Si7": 1.8}, "work_function_eV": {"the_layer_alone": 5.36, "with_it": 4.93}, "wavenumbers_cm-1": "59 76 96 132 135 152 187 250 387 437 465 469 494 500 555 575 695 815 903 906 924 1181 1300 1433 1621 2139 2147 2168 2176 2191", "to_the_nearest_spectators_Å": ["Si7–F(l) 2.98", "Si7–F(l) 3.38", "Si7–F(l) 3.48"], "structure_Å": "Si1 0.00 0.00 3.55; H2 0.79 1.05 2.84; H3 -1.00 0.63 4.46; H4 0.90 -0.91 4.32; Si5 -1.18 -1.21 1.91; H6 -0.01 -2.17 1.33; Si7 -2.89 -2.71 2.42; H8 -4.07 -2.49 1.34; H9 -3.78 -2.31 3.55; H10 -2.51 -4.13 2.64; Mo(s) -0.25 -2.06 -0.55; Si(s) -1.89 -0.02 0.04; Mo(s) -3.48 -2.38 -0.44; F(l) -3.69 0.11 2.96; F(l) 0.09 -4.22 2.93; F(l) -4.45 -5.82 2.52"}, "run_times": ["a search for a fragment's layers with the learned potential PET-MAD (120 atoms): 2,661 s on 16 vCPUs (AMD EPYC).", "anneals by molecular dynamics, and relaxations with a learned potential, and not DFT (92 atoms): 115 s on one shared H100.", "relaxations with a learned potential, and not DFT, 2 runs (92 to 102 atoms): 2 to 3 s each on one shared H100.", "rev-vdW-DF2 relaxation of a slab in our DFT code, 10 runs (92 to 102 atoms): 66 to 164 s each on 16 vCPUs (AMD EPYC, Intel Xeon).", "rev-vdW-DF2 single point on a slab in our DFT code, with a search for lower electronic states, 4 runs (92 to 102 atoms): 53 to 733 s each on 16 vCPUs (AMD EPYC, Intel Xeon).", "a search for a fragment's poses with the learned potential PET-MAD (82 atoms): 617 s on 16 vCPUs (AMD EPYC).", "a search for a fragment's poses among spectators with the learned potential PET-MAD (102 atoms): 665 s on 16 vCPUs (Intel Xeon).", "r²SCAN+rVV10 single point on a slab in our DFT code, with a search for lower electronic states, 2 runs (92 to 102 atoms): 184 to 255 s each on 16 vCPUs (AMD EPYC).", "optB88-vdW single point on a slab in our DFT code, with a search for lower electronic states, 2 runs (92 to 102 atoms): 50 to 302 s each on 16 vCPUs (AMD EPYC, Intel Xeon).", "RPBE single point on a slab in our DFT code, with a search for lower electronic states, 2 runs (92 to 102 atoms): 54 to 55 s each on 16 vCPUs (AMD EPYC).", "rev-vdW-DF2 force constants of an adsorbate by finite differences in our DFT code, 2 runs (102 atoms): 428 to 440 s each on 16 vCPUs (AMD EPYC)."]}